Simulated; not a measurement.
{"formula": "La4Y5Sc2", "space_group": "C2/m", "property": "magnetic moments under pressure", "method": {"name": "r²SCAN, from cells of slightly less and more volume with the shape and atoms relaxed, at 0 K", "program": "dft", "known_error": "In our tests of r²SCAN on three strongly magnetic metals, the net moment's fall with pressure was within 12% of the measured one in two of them, but three times too small in YFe₂, and in 29 crystals whose d ln m/d ln V was 1 or more, another meta-GGA found no magnetic order in half, and typically differed by a factor of two in the rest."}, "caution": "The crystal's structure or ground state is in some doubt; see the notes after the results.", "structure": {"cell": {"a": 18.935, "b": 5.607, "c": 6.972, "beta": 94.19}, "sites": [["La", "4i", 0.1806, 0, 0.8781], ["La", "4i", 0.4403, 0, 0.3043], ["Y", "2a", 0, 0, 0], ["Y", "4i", 0.2494, 0, 0.3687], ["Y", "4i", 0.3695, 0, 0.8004], ["Sc", "4i", 0.0767, 0, 0.4359]], "relaxed_in": "r²SCAN", "starting_structure": "a calculated one from the Alexandria database"}, "values": {"log_moment_slope_with_log_volume": 2.94, "hydrostatic_bulk_modulus_GPa": 33.5}, "ground_state": {"method": "r²SCAN", "program": "dft", "energy_above_hull_meV_per_atom": 85, "magnetic_order": "antiferromagnetic"}, "notes_on_the_results": {"notes": ["With 2% less and more volume (steps of 0.02 in ln V), and the shape and atoms relaxed, in the same magnetic order, the pressure changes by +0.69 and −0.65 GPa, which is a bulk modulus of 33.5 GPa. Each 1% of volume changes a by 0.34%, b by 0.30% and c by 0.37%, and the angles too.", "The integral of the spin density's size, which is 0.34 μB per atom, changes by −5.91% when squeezed and by +5.87% when stretched, so d ln m/d ln V is 2.94.", "The remaining notes are on the crystal's structure and ground state.", "DFT often gives a metal weak moments that the real one lacks, so this one's may not be real."]}, "run_times": {"this_property": ["r²SCAN relaxation in a fixed cell, 9 runs (11 atoms, 240 k-points, spin-polarised): from 1.8 min (2 steps) to 8.1 min (4 steps) on 16 vCPUs, summing to 43 min."]}}